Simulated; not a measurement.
{"formula": "BaFe(PO4)F2", "space_group": "P2_1/c", "property": "altermagnetism and spin splitting", "method": {"name": "r²SCAN+U (U = 2.5 eV on Fe)", "program": "dft", "known_error": "Its classing of a given order agreed with a second analysis for all 137 antiferromagnets in our tests, so it is as sure as the calculated order and structure."}, "notes": ["The remaining notes are on the crystal's structure and ground state.", "In our tests on oxides, the gap in r²SCAN with a U missed measured ones by 0.5 eV on average, and was about as often too wide as too narrow.", "r²SCAN+U can choose the wrong magnetic order, or give one to a crystal that really has none."], "structure": {"cell": {"a": 5.243, "b": 12.789, "c": 7.951, "beta": 117.95}, "sites": [["Ba", "4e", 0.1438, 0.2026, 0.687], ["Fe", "2a", 0, 0, 0], ["Fe", "2d", 0.5, 0, 0.5], ["P", "4e", 0.3714, 0.6129, 0.3051], ["O", "4e", 0.227, 0.5965, 0.4331], ["O", "4e", 0.2764, 0.7176, 0.204], ["O", "4e", 0.2947, 0.1155, 0.0602], ["O", "4e", 0.3033, 0.5225, 0.1607], ["F", "4e", 0.1759, 0.5543, 0.7653], ["F", "4e", 0.3381, 0.1389, 0.4482]], "relaxed_in": "r²SCAN+U (U = 2.5 eV on Fe)", "starting_structure": "a calculated one from the Materials Project"}, "values": {"is_altermagnet": false, "largest_spin_moment_within_a_sphere_μB": 4.05, "best_other_order_less_best_altermagnet_meV_per_magnetic_atom": -1.0}, "ground_state": {"method": "r²SCAN+U", "program": "dft", "energy_above_hull_meV_per_atom": 0, "magnetic_order": "antiferromagnetic"}, "notes_on_the_results": {"notes": ["In the calculated order, spins are opposed in all of the Fe1–Fe2 pairs at 3.59 Å. An element's sites are numbered as they come in the structure. The real crystal's pattern can be another.", "It isn't an altermagnet, since a translation takes one spin's atoms to the other's, which makes the two spins' bands the same at every k-point. Of the orders that were searched, the best altermagnet lies 1 meV per Fe higher."]}}